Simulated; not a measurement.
{"formula": "Mn2SnS4", "space_group": "Cmmm", "property": "surface energy and band edges", "of": {"face": "(0 1 0)", "terminations": ["Mn2S2, with SnS2 at 2.61 Å beneath it as cut", "SnS2, with Mn2S2 at 2.61 Å beneath it as cut"]}, "method": {"name": "r²SCAN on a slab, with HSE06 for the band edges that are marked so", "program": "dft", "known_error": "Magnets with a gap are untested, and on ten faces of other crystals ionisation energies were on average 0.8 eV too low in r²SCAN and 0.4 eV off in HSE06, and up to 1.7 and 1.1 too low."}, "notes": ["The slab was started in the crystal's magnetic order, and no other was tried at the face.", "The moments are sizes, for each element's outermost atoms, however deep those lie. Each is within a sphere whose radius is about 0.4 of its atom's shortest bond, so a change in that bond at the face changes the value by that alone.", "The cut breaks 7.4 Mn–S (2.61 Å) and 3.7 Sn–S (2.55 Å) bonds per nm², for the two new faces together.", "The slab's two sides differ, so its energy and stress are their means, and any pair of numbers is in the order of the terminations.", "The slab's atoms weren't shaken in DFT, so any distortion that orders the orbitals at the face may have been missed. In our tests with a U on six faces whose ions have a choice of orbitals, shaking lowered two surface energies, by 12 and 23%.", "The slab is bare and stoichiometric. A learned potential (PET-OMat) chose its cut and starting positions, from which r²SCAN relaxed it, with its middle held. A reconstruction may have been missed.", "The values leave out spin–orbit coupling.", "The remaining notes are on the crystal's structure and ground state.", "r²SCAN can choose the wrong magnetic order, or give one to a crystal that really has none."], "caution": "The crystal's structure or ground state is in some doubt; see the notes after the results.", "values": {"mean_surface_energy_J_per_m2": 0.42, "ionisation_energy_eV": [5.48, 5.49], "electron_affinity_eV": [4.86, 4.87], "ionisation_energy_hse06_eV": [6.06, 6.09], "electron_affinity_hse06_eV": [4.62, 4.65], "mean_tensile_surface_stress_averaged_over_directions_N_per_m": 1.2, "outer_atoms_move_out_from_slab_middle_A": [{"S": {"least": 0.05, "greatest": 0.3}, "Mn": -0.14}, {"Sn": -0.23, "S": 0.02}], "moment_within_spheres_of_topmost_atoms_μB": [{"Mn": 4.28}, {"Mn": 4.32}], "their_moment_within_spheres_in_the_crystal_μB": [{"Mn": 4.33}, {"Mn": 4.33}]}, "structure": {"cell": {"a": 7.361, "b": 10.434, "c": 3.666}, "sites": [["Mn", "4e", 0.25, 0.25, 0], ["Sn", "2c", 0.5, 0, 0.5], ["S", "4g", 0.2564, 0, 0], ["S", "4j", 0, 0.2559, 0.5]], "relaxed_in": "r²SCAN", "starting_structure": "a calculated one from the Materials Project", "slab": {"atoms": 28, "thickness_A": 20.9, "surface_cell": {"a": 3.67, "b": 7.36, "gamma": 90.0}}}, "ground_state": {"method": "r²SCAN", "program": "dft", "energy_above_hull_meV_per_atom": 19, "magnetic_order": "antiferromagnetic"}, "notes_on_the_results": {"notes": ["Another cut of this face gives 0.4 J/m².", "The remaining notes are on the crystal's structure and ground state.", "Without a U, the gap in r²SCAN of a compound with moments on an open d shell can be several times too narrow."]}, "run_times": {"this_property": ["The learned potential PET-OMat, first guess at the structure, which DFT may not use (7 atoms): 8 s on 4 vCPUs (Intel Xeon).", "The learned potential PET-OMat, screening and relaxations of candidate slabs, 3 runs (at most 96 atoms): from 51 s (1 face) to 5.2 min (13 faces) on 16 vCPUs (AMD EPYC), summing to 7.1 min.", "r²SCAN relaxation in a fixed cell, 10 runs (spin-polarised, cell with vacuum): from 35 s (21 atoms, 21 k-points, 5 steps) to 1.7 min (56 atoms, 12 k-points, 6 steps) on 16 vCPUs (AMD EPYC), summing to 11 min.", "r²SCAN single point, 18 runs (spin-polarised): from 10 s (14 atoms, 96 k-points) to 84 s (56 atoms, 16 k-points, cell with vacuum) on 16 vCPUs (AMD EPYC), summing to 12 min.", "r²SCAN single point, 3 runs (spin-polarised): from 18 s (7 atoms, 224 k-points) to 48 s (21 atoms, 15 k-points, cell with vacuum) on 4 vCPUs (AMD EPYC), summing to 93 s.", "r²SCAN single point with band energies, 5 runs (spin-polarised, cell with vacuum): from 68 s (42 atoms, 16 k-points, bands at 20 k-points) to 2.5 min (56 atoms, 16 k-points, bands at 20 k-points) on 16 vCPUs (AMD EPYC), summing to 9.2 min.", "r²SCAN single point with band energies, 2 runs (7 atoms, bands at 1 k-point, spin-polarised): 10 s (54 k-points) and 15 s (128 k-points) on 4 vCPUs (AMD EPYC).", "HSE06 single point with band energies (7 atoms, 54 k-points, bands at 4 k-points, spin-polarised): 22 s on 16 vCPUs (AMD EPYC).", "HSE06 single point, 4 runs (spin-polarised, cell with vacuum): from 9.6 min (21 atoms, 15 k-points) to 68 min (42 atoms, 9 k-points) on 16 vCPUs (AMD EPYC), summing to 2.7 h.", "HSE06 single point, unfinished (42 atoms, 10 k-points, spin-polarised, cell with vacuum): 5.0 h on 16 vCPUs (AMD EPYC).", "Together these used 134 vCPU-hours.", "These runs were for 5 cuts of its faces together."]}}